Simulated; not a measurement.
{"formula": "Ca2AlTiO6", "space_group": "P2_1/c", "property": "orbital make-up of the electronic states", "method": {"name": "r²SCAN, with Löwdin's projections of the states", "program": "our DFT code", "known_error": "In our tests on 61 crystals, our DFT code and VASP agreed within 0.05 eV on a centre and 1 point on a share nine times in ten, but another choice of orbitals often changes a share by 10 to 60% of itself, and typically moves a centre by 0.1 eV, or by 0.3 for an early metal's d and 0.7 for a metal's p."}, "notes": ["Our DFT code projects the states on free atoms' orbitals, made orthogonal by Löwdin's method, and our own script averages over energy, so counts and shares are approximate.", "A shell's centre is the mean energy of the middle 80% of its filled states, over all its element's atoms, and its marks are the means around their 10% and 90% points. Its count includes its share of the bonds, so a formally empty shell has one too.", "What a shell has below the lowest energy that is counted, as in the 2s bands of N, O and F, is left out, so its count can be short.", "Energies are from the Fermi level, and states are counted down to −12 eV. A shell may have gaps between its marks, so its centre is a mean and needn't be a level. Weight in a distant band can pull a mark far out, and the centre too.", "Densities of states are of both spins, and are converged to about 5%, except beside narrow peaks and in dips. Those at the Fermi level are averaged over about 0.1 eV, so beside a steep edge they take in its tail.", "The rest of the states lies in shells that aren't named, such as most elements' outer s, or in no orbital, as between the atoms. Most metals' empty p shells aren't projected on, so their neighbours' counts and shares take in part of that weight.", "The empty d shell of Ca is projected on for the shares, and not for the counts.", "The d shell of Ca is wide enough to take in part of the neighbours' states, so its weight at the Fermi level can be too high.", "The remaining notes are on the crystal's structure and ground state.", "r²SCAN can give a metal moments that are too large, or that the real one lacks, and can choose the wrong order."], "caution": "The crystal's structure or ground state is in some doubt; see the notes after the results.", "structure": {"cell": {"a": 5.326, "b": 5.352, "c": 9.234, "beta": 125.18}, "sites": [["Ca", "4e", 0.2453, 0.0243, 0.7496], ["Al", "2a", 0, 0, 0], ["Ti", "2d", 0.5, 0, 0.5], ["O", "4e", 0.1888, 0.225, 0.4723], ["O", "4e", 0.2481, 0.7176, 0.4725], ["O", "4e", 0.2996, 0.0092, 0.246]], "relaxed_in": "r²SCAN", "starting_structure": "a calculated one from the Alexandria database"}, "values": {"filled_shells": {"Al 3p": {"electrons_per_atom": 0.6, "centre_eV": -3.77, "lower_mark_eV": -4.4, "upper_mark_eV": -1.9}, "Ti 3d": {"electrons_per_atom": 2.0, "centre_eV": -3.18, "lower_mark_eV": -4.6, "upper_mark_eV": -1.5}, "O 2p": {"electrons_per_atom": 5.1, "centre_eV": -2.15, "lower_mark_eV": -4.3, "upper_mark_eV": -0.4}}, "states_at_the_fermi_level_per_eV_per_atom": 0.4, "mean_states_per_eV_per_atom_in_ranges_from_the_fermi_level": {"−1.5 to 0 eV": 0.82, "−0.3 to 0 eV": 0.57, "0 to 0.3 eV": 0.32, "0 to 1.5 eV": 0.067}, "shares_at_the_fermi_level_percent": {"O 2p": 95, "Ca 3d": 3, "the rest": 1}, "states_at_the_fermi_level_per_eV_per_atom_of_its_element": {"Ca 3d": 0.054, "Al 3p": 0.007, "Ti 3d": 0.018, "O 2p": 0.63}}, "ground_state": {"method": "r²SCAN", "program": "our DFT code", "energy_above_hull_meV_per_atom": 78, "magnetic_order": "ferromagnetic"}, "notes_on_the_results": {"notes": ["Within 1.5 eV of the Fermi level the density of states, per eV and atom and averaged over about 0.1 eV, is highest (1.09) at −0.45 eV. Within 1.5 eV of the Fermi level it is lowest (0.000) at the upper end of that range.", "The remaining notes are on the crystal's structure and ground state.", "The crystal's carriers and moments are those of holes in its anions' p bands. A functional without exact exchange spreads such holes too far, and so can a hybrid on the same symmetric structure. A real crystal would probably trap them, on single anions or in bonds between two, and not be a magnetic metal."]}, "run_times": {"this_property": ["Our DFT code, r²SCAN single point with density of states, 2 runs (20 atoms, 245 k-points, 1,404-point k-mesh for the density of states, spin-polarised): 3.3 to 3.6 min each on 16 vCPUs (Intel Xeon).", "Of these, the runs added for the analysis of the shells (methods run: r²SCAN) used 58 vCPU-minutes.", "Of these, the runs added for the analysis of the Fermi level (methods run: r²SCAN) used 53 vCPU-minutes.", "A calculation may also rest on runs that weren't added for it."]}}